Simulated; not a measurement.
{"property": "formation energy and charge levels of a defect in a 2D semiconductor or insulator", "host": "monolayer InSe (GaSe type)", "formula": "InSe", "defect": "an adatom of O", "symbol": "O_ad", "series": ["Adatoms on monolayer InSe, with what is put in changing", "Monolayers with O as an adatom, with the host changing"], "method": "Plane-wave PAW DFT in our DFT code, on a free-standing monolayer that repeats only in its plane, with no symmetry and no vibrations. r²SCAN+rVV10 made 96 rough relaxations in a cell of 36 sites at one k-point, from different sites, remade bonds, random moves and net spins, and from the lowest neutral shapes among 120 relaxations in the learned potential PET-MAD and in another. r²SCAN+rVV10 relaxed the lowest few at each charge in the main cell of 144 sites at Γ, and HSE06, which has no dispersion here, relaxed the lowest few of those, and each charge's shape at the next. r²SCAN+rVV10 also tried HSE06's lowest. rev-vdW-DF2 relaxed only r²SCAN+rVV10's lowest, or failing that HSE06's. Each of these three functionals has its own lattice, which is held. Forces were brought under 0.025 eV/Å. The charges from −2 to +2 were tried. The screened hybrid is a single point on HSE06's structure. It is r²SCAN with a share of exact exchange that follows the sheet's calculated screening, from 14% at short range to 100% at long range. Spin–orbit coupling is only in the values that name it, which are single points with any moment along the normal. Each listed charge's lowest state in the main cell was tested by our DFT code's search for lower electronic states. A charged cell is corrected to a lone defect by our own form of the dielectric-slab correction (after Komsa and others, Phys. Rev. X 4, 031044), with r²SCAN+rVV10's static polarisabilities and the far atoms' potentials.", "lab_check_and_known_error": "This kind missed its lab check for levels, sites and ionisation energies, and passed it for the type of doping. The levels were measured by tunnelling in Mo and W dichalcogenides on substrates, while these sheets are free, and are themselves uncertain by 0.1 to 0.35 eV. With spin–orbit shifts added, HSE06's one-electron levels missed 21 measured depths by 0.30 eV on average (14% of the gap, against a mark of 10%), mostly by being shallower, and ordered 87% of clearly different pairs rightly. Its charge transition levels missed 12 by 0.29 eV (15%), the screened hybrid's by 0.27 (14%), and both ordered only 55% rightly. HSE06 had the measured type of doping in 24 of 26 cases, and the site, shape or spin in 10 of 14, some of them measured on thicker crystals, and two hosts' ionisation energies missed by 3% on average. Before doubtful measurements were set aside those were 25 of 29, 10 of 15 and, for three hosts, 6%. No formation energy was checked against a measurement. In r²SCAN+rVV10, and mostly in Mo and W dichalcogenides, a cell about twice as large moved formation energies and levels by 0.02 eV on average (under 1% of the mean energy or gap), though a shallow carrier's can move by 0.2. In that functional VASP repeated 49 formation energies to 0.02 eV on average (0.7% of their mean size), and 99 levels to under 0.01 eV (0.3% of the gap). In 59 cases from across this kind, a search with three times the starts found an HSE06 state that was over 0.1 eV lower (4% of a typical gap) at 10 of 195 charges, by up to 0.85 eV, though at none in a Mo or W dichalcogenide.", "definitions": "A defect counts as named while its guests stay near their sites and no other atom leaves its own by most of a bond. Other defects of the same atoms, such as swaps, weren't searched in full. Charge transition levels are thermodynamic, between the lowest shapes and spins found at each charge, and include the weakly screened energy of charging a sheet in vacuum. Of the band gaps, only the screened hybrid's and G₀W₀'s have that energy too, so a level just beyond another method's edge (a negative depth) can be inside a free sheet's gap. The screened hybrid's depths can be a few tenths of an eV too large, as its gap is mostly wider than G₀W₀'s and lacks spin–orbit coupling. A substrate or a dielectric would narrow the gap, and make donors and acceptors shallower. A carrier spreads over the cell if its mean weight on the outer half of the atoms is over 60% of that on all. A charge that is only such a carrier isn't counted, and a method that doesn't hold a charge has no value for its levels. A defect that is positive at mid-gap acts as a donor, and one that is negative as an acceptor, while a neutral one may still be a deep trap. There two charges are given where a level lies within 0.1 eV, and a neutral defect's spread carrier counts as given up. The screening length is 2π times the in-plane polarisability. One-electron levels are Kohn–Sham eigenvalues above that method's valence band, aligned by the far atoms with no charge correction. They're among the ten bands on either side of the last filled one, less those that spread over the cell. Without spin or spin–orbit coupling each holds two electrons. HSE06's solid reservoirs have r²SCAN+rVV10's cells, which are scaled to its own minimum unless they hold layers, chains or molecules. In a limit that is rich in one of the host's elements, the monolayer sets the other's, and no further compound is considered. A method in which the monolayer is unstable against its elements has no such limits. Heights count from the bent sheet, and nearest atoms are in Å from the defect's middle, with z along the normal. Moments are Hirshfeld's. A small v is a vacancy.", "notes": ["In HSE06 and r²SCAN+rVV10 neutral O_ad is metastable, since the same atoms are lower as another defect, which is described at the end. No barrier between them was calculated, and no other neutral value is of that form.", "At the charge -1, HSE06 didn't hold a further electron at the defect.", "In HSE06 the level to the charge -2 lies well inside the conduction band, and isn't listed.", "In the screened hybrid the charge +1 isn't listed as stable, since it's the lowest only at Fermi levels where the perfect sheet itself traps carriers, or within 0.05 eV of those."], "host_values": {"lattice_constants_Å": {"HSE06": [4.039], "r²SCAN+rVV10": [4.007], "rev-vdW-DF2": [4.049]}, "bonds_in_HSE06_Å": {"In–Se": [2.65], "In–In": [2.8]}, "band_gap_eV": {"HSE06": 2.27, "screened hybrid": 3.18, "r²SCAN+rVV10": 2.07, "rev-vdW-DF2": 1.46, "r²SCAN+rVV10 with spin–orbit coupling": 2.05, "G₀W₀ from r²SCAN, on HSE06's structure": 3.02}, "valence_band_from_the_vacuum_eV": {"HSE06": -6.43, "screened hybrid": -6.95, "r²SCAN+rVV10": -6.27, "rev-vdW-DF2": -6.16, "r²SCAN+rVV10 with spin–orbit coupling": -6.24}, "static_screening_length_in_r²SCAN+rVV10_Å": 40.1, "carriers_trapped_by_the_perfect_sheet": {"about": "In the same cells and methods, the sheet with no defect was searched for a pair of holes or of electrons that traps itself, from joined atoms and broken bonds, and in HSE06 for a single carrier, from a few distortions. A positive depth means that they are lower trapped than in the band, and a negative one that the state is metastable. No barrier to trapping was calculated, and none of this was checked against a measurement.", "states": [{"carriers": "a hole", "structure_in_HSE06": "No bond is made or broken. The largest moment is 0.09 μB, on Se.", "transition": "(+1/0)", "above_the_valence_band_eV": {"HSE06": -0.24, "screened hybrid": 0.2}}, {"carriers": "two holes", "structure_in_HSE06": "One In lies 1.09 Å outwards from a site of In, with 3 Se at 2.52 Å. One In lies 1.09 Å outwards from a site of In, with 3 Se at 2.52 Å. Those two sites are 2.80 Å apart, one above the other.", "transition": "(+2/0)", "above_the_valence_band_eV": {"HSE06": -0.41, "screened hybrid": -0.05, "r²SCAN+rVV10": -0.74}}]}, "formation_energy_eV_per_formula_unit": {"HSE06": -1.29, "r²SCAN+rVV10": -1.2, "rev-vdW-DF2": -0.89}}, "formation_energy_when_neutral_eV": {"caution": "Some of these results are doubtful; see the notes after them.", "from O₂ gas": {"HSE06": 0.11, "r²SCAN+rVV10": -0.02, "rev-vdW-DF2": -0.19}, "notes_on_the_results": {"caution": ["At the charge 0 the same atoms were 1.7 eV lower as another defect, in HSE06, which isn't counted."]}}, "energy_released_as_the_free_neutral_atom_joins_the_sheet_eV": {"HSE06": 2.61, "r²SCAN+rVV10": 2.85, "rev-vdW-DF2": 3.27}, "charge_with_the_Fermi_level_at_mid_gap": {"HSE06": "0", "screened hybrid": "0", "r²SCAN+rVV10": "0", "rev-vdW-DF2": "0"}, "charges_stable_within_the_gap": {"HSE06": [0], "screened hybrid": [0]}, "charge_transition_levels": [{"transition": "(+2/+1)", "caution": "Some of these results are doubtful; see the notes after them.", "from_the_vacuum_eV": {"HSE06": -6.89, "screened hybrid": -7.15, "r²SCAN+rVV10": -7.29, "r²SCAN+rVV10 with spin–orbit coupling": -7.3}, "above_the_valence_band_eV": {"HSE06": -0.46, "screened hybrid": -0.2, "r²SCAN+rVV10": -1.02, "r²SCAN+rVV10 with spin–orbit coupling": -1.06}, "below_the_conduction_band_eV": {"HSE06": 2.73, "screened hybrid": 3.38, "r²SCAN+rVV10": 3.09, "r²SCAN+rVV10 with spin–orbit coupling": 3.11}, "notes_on_the_results": {"caution": ["In HSE06 and the screened hybrid the perfect sheet's own level for trapped holes is deeper than this one or within 0.2 eV of it, so in this step the defect holds them little better, if at all. At the charge +2 the same atoms were 1.2 eV lower as another defect, in r²SCAN+rVV10's rough search, which isn't counted."]}}, {"transition": "(+1/0)", "caution": "Some of these results are doubtful; see the notes after them.", "from_the_vacuum_eV": {"HSE06": -6.68, "screened hybrid": -6.75, "r²SCAN+rVV10": -6.56, "r²SCAN+rVV10 with spin–orbit coupling": -6.54}, "above_the_valence_band_eV": {"HSE06": -0.24, "screened hybrid": 0.2, "r²SCAN+rVV10": -0.29, "r²SCAN+rVV10 with spin–orbit coupling": -0.29}, "below_the_conduction_band_eV": {"HSE06": 2.51, "screened hybrid": 2.98, "r²SCAN+rVV10": 2.36, "r²SCAN+rVV10 with spin–orbit coupling": 2.34}, "notes_on_the_results": {"caution": ["In HSE06 and the screened hybrid the perfect sheet's own level for trapped holes is deeper than this one or within 0.2 eV of it, so in this step the defect holds them little better, if at all. At the charge 0 the same atoms were 1.7 eV lower as another defect, in HSE06, which isn't counted."]}}], "agreement_of_the_methods": "HSE06, r²SCAN+rVV10 and rev-vdW-DF2 disagree on the sign of the formation energy from the elements, and span 0.30 eV, or 158% of the largest. HSE06, screened hybrid, r²SCAN+rVV10 and rev-vdW-DF2 agree on its charge at mid-gap. From the vacuum, the 3 functionals' (+2/+1) levels span 0.40 eV, or 18% of HSE06's gap. From the vacuum, the 3 functionals' (+1/0) levels span 0.19 eV, or 8% of HSE06's gap.", "states": [{"charge": 2, "method": "HSE06", "net_spin_μB": 0, "structure": "One In lies 1.76 Å outwards and 0.42 Å sideways from a site of In, with 1 O at 2.03 Å and 3 Se at 2.50 (×2) and 2.95 Å. From it, that site's other neighbours are 1 In at 5.48 Å. One O lies 0.83 Å beyond the sheet's outer plane of atoms, bridging two atoms, with 1 Se at 1.79 Å and 1 In at 2.03 Å. The sheet bends by 0.2 Å across the cell.", "Bader_charges_e": ["In +1.34", "O -1.05"], "one_electron_levels_in_the_gap_eV": {"HSE06": ["1.97: empty, 52% on Se, 44% on In", "2.15: empty, 51% on Se, 47% on In"], "r²SCAN+rVV10 with spin–orbit coupling": ["1.63 (×2): empty", "1.68 (×2): empty", "2.01 (×2): empty"]}, "charge_correction_eV": 2.78, "nearest_atoms": ["In 0.70 0.41 3.05", "O -1.04 -0.60 3.31", "Se -1.52 -0.88 1.60", "Se 0.39 2.89 2.93", "Se 2.70 -1.10 2.93", "In -3.93 0.28 1.24", "In -1.72 -3.55 1.25", "In 0.29 0.17 -2.40", "In -1.76 3.69 1.45", "In 2.32 -3.37 1.45"], "next_states_found": [{"higher_by_eV": {"HSE06": 0.41}, "net_spin_μB": 0, "structure": "One O lies 0.24 Å beyond the sheet's outer plane of atoms, with 1 Se at 1.74 Å and 1 In at 2.05 Å. Of the host's atoms, these have drawn apart: In–Se from 2.65 to 3.48 Å."}]}, {"charge": 1, "method": "HSE06", "net_spin_μB": 1, "structure": "One O lies 0.31 Å beyond the sheet's outer plane of atoms, with 1 Se at 1.74 Å and 1 In at 2.06 Å. Of the host's atoms, these have drawn apart: In–Se from 2.65 to 3.49 Å.", "largest_moments_μB": ["Se 0.10", "Se 0.10", "In 0.10", "Se 0.09", "In 0.09", "Se 0.09", "Se 0.09"], "Bader_charges_e": ["O -1.13"], "one_electron_levels_in_the_gap_eV": {"HSE06": ["0.27: down, empty, 64% on Se, 36% on In"], "r²SCAN+rVV10 with spin–orbit coupling": ["0.05: empty"]}, "charge_correction_eV": 0.68, "nearest_atoms": ["O 0.00 0.00 3.05", "Se 1.40 -1.03 3.05", "In -1.33 0.58 1.58", "Se -1.27 2.94 2.76", "Se -3.31 -0.70 2.74", "In 3.05 0.32 1.49", "In 0.95 -3.14 1.47", "Se 2.87 2.74 2.62"]}, {"charge": 0, "method": "HSE06", "net_spin_μB": 0, "structure": "One O lies 0.34 Å beyond the sheet's outer plane of atoms, with 1 Se at 1.74 Å and 1 In at 2.06 Å. Of the host's atoms, these have drawn apart: In–Se from 2.65 to 3.48 Å.", "Bader_charges_e": ["O -1.13"], "one_electron_levels_in_the_gap_eV": {"HSE06": [], "r²SCAN+rVV10 with spin–orbit coupling": []}, "nearest_atoms": ["O 0.00 0.00 3.09", "Se 1.50 -0.88 3.04", "In -1.24 0.71 1.60", "Se -1.15 3.08 2.75", "Se -3.24 -0.55 2.75", "In 3.11 0.57 1.49", "In 1.05 -2.99 1.49"]}], "lowest_neutral_shapes_of_the_search": [{"method": "r²SCAN+rVV10, roughly, in the small cell", "above_the_lowest_eV": 0.0, "net_spin_μB": 0, "structure": "One O lies 0.15 Å beyond the sheet's outer plane of atoms, with 1 Se at 1.78 Å and 1 In at 2.06 Å. Of the host's atoms, these have drawn apart: In–Se from 2.64 to 3.43 Å."}, {"method": "r²SCAN+rVV10, roughly, in the small cell", "above_the_lowest_eV": 0.78, "net_spin_μB": 0, "structure": "One Se lies 1.14 Å inwards and 0.17 Å sideways from a site of Se, with 1 O at 1.78 Å and 3 In at 2.61, 2.63 and 2.91 Å. One O lies 0.13 Å outwards and 1.04 Å sideways from a site of Se, with 1 Se at 1.78 Å and 1 In at 2.10 Å."}, {"method": "r²SCAN+rVV10, roughly, in the small cell", "above_the_lowest_eV": 0.81, "net_spin_μB": 0, "structure": "One O lies 1.51 Å beyond the sheet's outer plane of atoms, in line with a site of Se along the normal, with 1 Se at 1.67 Å."}], "the_same_neutral_atoms_as_another_defect": {"lower_by_eV": {"HSE06": 1.72, "r²SCAN+rVV10": 1.85}, "method": "HSE06", "net_spin_μB": 0, "structure": "One O lies in the sheet's middle plane, bridging two atoms, with 2 In at 1.98 Å. Of the host's atoms, these have drawn apart: In–In from 2.80 to 3.82 Å."}, "run_times": ["r²SCAN+rVV10 single point in our DFT code (36 atoms): 12 s on 4 vCPUs (AMD EPYC).", "r²SCAN+rVV10 rough relaxations of the search, up to eight in turn, in our DFT code, 17 runs (37 atoms): 31 to 2,039 s each on 4 vCPUs (AMD EPYC, Intel Xeon).", "relaxations with a learned potential, and not DFT (37 atoms): 18 s on one shared H100.", "relaxations with the learned potential PET-MAD, and not DFT (37 atoms): 78 s on 16 vCPUs (Intel Xeon).", "r²SCAN+rVV10 single point in our DFT code, 5 runs (144 to 145 atoms): 93 to 219 s each on 16 vCPUs (AMD EPYC, Intel Xeon).", "r²SCAN+rVV10 relaxation in our DFT code, 5 runs (145 atoms): 189 to 427 s each on 16 vCPUs (AMD EPYC, Intel Xeon).", "r²SCAN+rVV10 relaxation in our DFT code, in which at least one calculation stopped for want of memory, 6 runs (145 atoms): 102 to 255 s each on 16 vCPUs (AMD EPYC, Intel Xeon).", "r²SCAN+rVV10 relaxation in our DFT code, 4 runs (145 atoms): 22 to 43 s each on one H200.", "HSE06 single point in our DFT code (144 atoms): 19 s on one H100.", "HSE06 relaxation in our DFT code, 7 runs (145 atoms): 17 to 112 s each on one H200.", "HSE06 relaxation in our DFT code, 2 runs (145 atoms): 1,105 to 2,761 s each on 16 vCPUs (Intel Xeon).", "r²SCAN+rVV10 relaxation in our DFT code (145 atoms): 327 s on 60 vCPUs (AMD EPYC).", "HSE06 relaxation in our DFT code, 5 runs (145 atoms): 22 to 53 s each on one H100.", "r²SCAN+rVV10 search for a lower electronic state in our DFT code, in which at least one calculation stopped for want of memory, 4 runs (145 atoms): 161 to 461 s each on 16 vCPUs (AMD EPYC, Intel Xeon).", "r²SCAN+rVV10 search for a lower electronic state in our DFT code, 2 runs (145 atoms): 16 to 17 s each on one H200.", "HSE06 search for a lower electronic state in our DFT code, 3 runs (145 atoms): 70 to 82 s each on one H200.", "HSE06 relaxation in our DFT code, in which at least one calculation stopped for want of memory (145 atoms): 3,897 s on 16 vCPUs (Intel Xeon).", "HSE06 search for a lower electronic state in our DFT code, in which at least one calculation stopped for want of memory, 2 runs (145 atoms): 2,272 to 2,789 s each on 32 vCPUs (Intel Xeon).", "HSE06 search for a lower electronic state in our DFT code, 2 runs (145 atoms): 87 to 93 s each on one H100.", "r²SCAN+rVV10 search for a lower electronic state in our DFT code, 2 runs (145 atoms): 26 to 29 s each on one H100.", "screened hybrid single point in our DFT code (144 atoms): 60 s on one H200.", "screened hybrid single point with a search for a lower electronic state in our DFT code, 2 runs (145 atoms): 109 to 123 s each on one H100.", "rev-vdW-DF2 single point in our DFT code (144 atoms): 96 s on 16 vCPUs (AMD EPYC).", "rev-vdW-DF2 relaxation with a search for a lower electronic state in our DFT code, 4 runs (145 atoms): 214 to 782 s each on 16 vCPUs (AMD EPYC, Intel Xeon).", "r²SCAN+rVV10 spin–orbit single point in our DFT code (144 atoms): 19 s on one H200.", "r²SCAN+rVV10 spin–orbit single point with a search for a lower electronic state in our DFT code, 3 runs (145 atoms): 20 to 27 s each on one H100.", "r²SCAN+rVV10 relaxation in our DFT code (145 atoms): 30 s on one H100.", "r²SCAN+rVV10 search for a lower electronic state in our DFT code (145 atoms): 608 s on 16 vCPUs (AMD EPYC).", "screened hybrid single point with a search for a lower electronic state in our DFT code, 2 runs (145 atoms): 92 to 228 s each on one H200.", "r²SCAN+rVV10 spin–orbit single point with a search for a lower electronic state in our DFT code (145 atoms): 64 s on one H200.", "r²SCAN+rVV10 single point in our DFT code, in which at least one calculation stopped for want of memory (145 atoms): 156 s on 16 vCPUs (AMD EPYC).", "r²SCAN+rVV10 single point in our DFT code (145 atoms): 16 s on one H200."]}